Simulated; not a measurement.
{"property": "core-level binding energies and their shifts (XPS)", "surface": "hydroxylated bixbyite In₂O₃(111), with 3.4 bridging OH per nm²", "species": "What this step leaves on the surface.", "step": "Surface group's replacement, on hydroxylated bixbyite In₂O₃(111), with 3.4 bridging OH per nm²: EtSH replaces a surface OH with SEt, releasing H₂O", "equation": "OH* + EtSH → SEt* + H₂O", "notation": "A star marks what is bound to the surface.", "molecules": ["EtSH, ethanethiol", "H₂O, water"], "structure_from": "r²SCAN+rVV10 in our DFT code relaxed it, after a search with a learned potential. In that functional the step's energy is -0.68 eV, where a negative one is downhill. That doesn't show that the step occurs, and the product may have lower forms.", "series": ["Core levels after a step on several surfaces: EtSH replaces a surface OH with SEt, releasing H₂O, changing the surface", "Core levels after a step on hydroxylated bixbyite In₂O₃(111), with 3.4 bridging OH per nm²: HY replaces a surface OH with Y, releasing H₂O, changing the molecule HY"], "slab": "The slab was cut from the bulk crystal, with 3 trilayers, of which the lowest is held. Water was split on it, at places that were sought with the learned potential PET-MAD and ranked in r²SCAN+rVV10. Its back has the same ending, which is held too. Here its cell has 77 O, 48 In, 16 H, 2 C and S in all, on 1.78 nm², which makes 0.56 of the added species per nm².", "definition": "A binding energy is the energy that takes one electron out of that atom's core shell, with the other electrons relaxed and the nuclei held, as in the main line of an X-ray photoelectron spectrum (XPS). It counts from the clean face's vacuum level, with the substrate's own lines held where they are on the clean face, as spectra are aligned in practice. A measured spectrum counts from the sample's Fermi level, and so lies several eV lower, so it's the distances between the lines here, the substrate's included, that compare with one. A shift is this line less the other, so that a positive one is a higher binding energy. Its initial-state part is the change in the depth of the shell's Kohn–Sham level without a hole, and its final-state part is the rest, which is negative where the hole is better screened. Satellites, multiplets and vibrations are left out.", "method": "Plane-wave PAW DFT in VASP 6.6.1, in r²SCAN, HSE06 and PBEsol, all on that one structure, with a cutoff of 450 eV, real-space projectors, Gaussian smearing of 0.05 eV, the Γ point, and the Coulomb kernel cut off across the vacuum. The PAW files are O, In_d, H, C and S_GW. Each energy is the difference of two self-consistent total energies, with and without the hole (ΔSCF). The hole is spherical and has no spin, and the rest of the core is frozen. The runs have no spin. The electron leaves the slab. Our own classical correction turns the thin slab, with a hole in every cell, into a thick solid with one hole. It treats the hole as a charge in a layered dielectric (after Komsa and Pasquarello, Phys. Rev. Lett. 110, 095505, 2013), whose permittivity is the slab's own answer to a field in r²SCAN. With a hole the bands' fillings are held, with few or no empty bands, so VASP's warnings of too few bands and of their order are expected. The energy is minimised until a step gains under 3 meV, or for at most 16 steps (twice, if those still gain over 30), in PBEsol from the ground state's orbitals, and then in each other functional from the last one's. That aims at the state which grows out of the ground state, though where the hole pulls an empty level down, electrons can drift into it. Charges are Bader's, from critic2, and count the hole's own. They're only a rough guide to a shift, since a hole makes its atom's basin swell, and the border between two atoms of one element moves easily. So a species' gain of Bader electrons overstates what the hole draws from the slab, most of all where its atom is bonded to the surface. A bond here is a distance within about 0.4 Å of the sum of two covalent radii.", "scale": "The calculation gives only differences, so each functional is made to match one measured line of each element, which no shift depends on: S 2p3/2 at 170.2 eV in H2S gas (as given by Jolly, 1980); C 1s at 290.84 eV in CH4 gas (as given by Wang and Chong, 2025); In 3d5/2 at 443.9 eV from the Fermi level in indium (as given by the X-Ray Data Booklet), with HSE06 made to match r²SCAN on InMe3 gas instead; O 1s at 539.9 eV in H2O gas (as given by Ozaki et al., 2016). ", "known_errors": "Our lab check was on OH, water and small molecules on oxides, half of them on TiO₂. r²SCAN missed 14 measured shifts between two lines of one element in one sample by 0.30 eV on average, or 11% of their mean size (HSE06 by 0.31 eV and PBEsol by 0.29 eV), and by 1.1 at most, and had the right sign in 14 of the 14 of 0.2 eV or more. It missed 4 distances between lines of unlike elements by 0.34 eV on average, or 0.16% (HSE06 by 0.26 eV and PBEsol by 0.53 eV), and by 0.5 at most. That met our own marks. It had no case like this one, with such a species on this sort of substrate, so these values' errors may be larger. The scale of In is set in a metallic crystal, and carries over to other materials less well. On such scales r²SCAN's binding energies of gases were off from measurements by -0.1 to +0.1 eV for Sn, -1.2 to -0.3 eV for Ti, -1.1 to -0.3 eV for Cr, +0.3 to +0.4 eV for Fe and +0.2 to +0.9 eV for Co (at most 0.3%), and no other element was tested. A distance between such a line and another element's has that error too, and shifts between like compounds should be surer. On the molecules by which we chose the PAW files, r²SCAN's shifts differed on average from those of all-electron PySCF, whose whole core relaxes, by 0.29 eV for S (6%; 6 molecules; 0.05 eV in the final-state part alone), 0.05 eV for C (1%; 10 molecules; 0.03 eV in the final-state part alone), 0.04 eV for In (2%; 3 molecules; 0.08 eV in the final-state part alone) and 0.03 eV for O (2%; 8 molecules; 0.05 eV in the final-state part alone). In tests on a few insulators and semiconductors, a line moved by 0.03 eV on average and 0.16 at most with the holes twice as far apart, at the same coverage (21 holes, in PBEsol); by 0.03 eV on average and 0.10 at most with a thicker slab (9 holes, in PBEsol); by 0.01 eV on average and 0.08 at most with a finer k-mesh (15 holes, in PBEsol); by 0.03 eV on average and 0.13 at most with a cutoff of 600 eV and exact projectors (9 holes, in r²SCAN). Between our thin slabs of one compound, the distance of the substrate's own lines from each other varies by up to about 0.4 eV (0.7 in SrTiO₃). No shift of a surface species from a free molecule was checked against measurements, and such a one also has the error of the face's vacuum level. The lines are for this coverage, and include the field of the species in the other cells. In three PBEsol tests outside metals, a quarter of the coverage moved a line by 0.14 to 0.37 eV, or 14 to 27% of the species' change to the vacuum level. A line also depends on its structure: bonds 0.02 Å shorter moved one molecule's Hf 4f by 0.22 eV.", "substrate": {"about": "Its own lines are of a hole on one atom near the clean slab's middle, which is only 4 Å under its outermost atoms, moved by their initial-state shifts to the mean of that element's atoms there.", "binding_energy_eV": {"In 3d5/2": {"r²SCAN": 448.24, "HSE06": 448.26, "PBEsol": 448.19}, "O 1s": {"r²SCAN": 533.87, "HSE06": 533.83, "PBEsol": 534.06}}, "standard_deviation_of_those_atoms'_levels_in_r²SCAN_eV": {"In": 0.26, "O": 0.22}, "electronic_permittivity_in_the_slab's_middle_in_r²SCAN": 4.4, "change_of_the_vacuum_level_from_the_clean_face's_in_r²SCAN_eV": 0.04}, "lines": [{"line": "S 2p3/2", "atom": "S1", "which_is": "S in C2H5S, bonded to C, and to 2 In of the surface", "atoms_like_it_with_itself": 1, "bond_lengths_ang": {"C": [1.84], "surface In": [2.66, 2.69]}, "height_over_the_clean_face's_outermost_heavy_atom_ang": 0.5, "binding_energy_eV": {"r²SCAN": 166.12, "HSE06": 166.14, "PBEsol": 166.26}, "shifts": [{"from": "free EtSH's S bonded to H and C", "eV": {"r²SCAN": -3.05, "HSE06": -3.05, "PBEsol": -2.96}, "initial-state_part_in_r²SCAN_eV": -0.66, "final-state_part_in_r²SCAN_eV": -2.39}], "in_r²SCAN": {"bader_charge_without_and_with_the_hole_e": [-0.55, -0.33], "species'_gain_of_bader_electrons_with_the_hole": 0.4, "correction_for_the_hole's_images_already_included_eV": 1.91}}, {"line": "C 1s", "atom": "C2", "which_is": "C in C2H5S, bonded to 2 H, C and S", "atoms_like_it_with_itself": 1, "bond_lengths_ang": {"H": [1.09, 1.09], "C": [1.52], "S": [1.84]}, "height_over_the_clean_face's_outermost_heavy_atom_ang": 1.8, "binding_energy_eV": {"r²SCAN": 289.63, "HSE06": 289.65, "PBEsol": 289.63}, "shifts": [{"from": "free EtSH's C bonded to 2 H, C and S", "eV": {"r²SCAN": -1.91, "HSE06": -1.9, "PBEsol": -1.95}, "initial-state_part_in_r²SCAN_eV": -0.4, "final-state_part_in_r²SCAN_eV": -1.51}], "in_r²SCAN": {"bader_charge_without_and_with_the_hole_e": [-0.04, -1.06], "species'_gain_of_bader_electrons_with_the_hole": 0.24, "correction_for_the_hole's_images_already_included_eV": 2.04}}, {"line": "C 1s", "atom": "C3", "which_is": "C in C2H5S, bonded to 3 H and C", "atoms_like_it_with_itself": 1, "bond_lengths_ang": {"H": [1.09, 1.09, 1.09], "C": [1.52]}, "height_over_the_clean_face's_outermost_heavy_atom_ang": 2.4, "binding_energy_eV": {"r²SCAN": 289.18, "HSE06": 289.19, "PBEsol": 289.18}, "shifts": [{"from": "free EtSH's C bonded to 3 H and C", "eV": {"r²SCAN": -1.72, "HSE06": -1.72, "PBEsol": -1.74}, "initial-state_part_in_r²SCAN_eV": -0.55, "final-state_part_in_r²SCAN_eV": -1.17}], "in_r²SCAN": {"bader_charge_without_and_with_the_hole_e": [0.03, -1.1], "species'_gain_of_bader_electrons_with_the_hole": 0.18, "correction_for_the_hole's_images_already_included_eV": 2.15}}, {"line": "In 3d5/2", "atom": "In4", "which_is": "surface In bonded to 5 O, and to S of the species", "atoms_like_it_with_itself": 2, "bond_lengths_ang": {"O": [2.14, 2.18, 2.21, 2.23, 2.31], "species S": [2.69]}, "height_over_the_clean_face's_outermost_heavy_atom_ang": -1.4, "binding_energy_eV": {"r²SCAN": 448.38, "HSE06": 448.39, "PBEsol": 448.32}, "shifts": [{"from": "the substrate's own line", "eV": {"r²SCAN": 0.14, "HSE06": 0.13, "PBEsol": 0.13}, "initial-state_part_in_r²SCAN_eV": 0.19, "final-state_part_in_r²SCAN_eV": -0.05}], "in_r²SCAN": {"bader_charge_without_and_with_the_hole_e": [1.85, 2.23], "range_of_the_like_atoms'_initial-state_shifts_from_this_one_eV": [0.0, 0.15], "correction_for_the_hole's_images_already_included_eV": 1.74}}], "agreement_of_the_functionals": {"shifts_whose_sign_they_agree_on": 4, "shifts_whose_sign_they_disagree_on": 0, "their_mean_span": "0.04 eV, or 2% of the shifts' mean size"}, "clean_face's_top_atoms'_binding_energies_in_r²SCAN_eV": ["In bonded to 6 O, 1.2 Å deep: 448.66", "In bonded to 5 O, 1.3 Å deep: 448.44", "In bonded to 5 O, 1.7 Å deep: 448.78"], "structure": {"about": "In Å, with z along the outward normal. The atoms with lines are numbered, and the rest of the species and the slab's nearest atoms follow.", "cell_ang": [[14.324, 0.0, 0.0], [-7.162, 12.405, 0.0], [0.0, 0.0, 23.0]], "atoms": ["S1 0.00 0.00 0.00", "C2 -0.14 1.30 1.29", "C3 -1.55 1.40 1.83", "In4 -1.79 0.66 -1.90", "H -1.60 2.14 2.63", "H -2.24 1.71 1.04", "H -1.89 0.44 2.23", "H 0.20 2.25 0.87", "H 0.56 1.02 2.08", "O -3.72 -0.17 -1.46", "O 0.06 1.46 -2.72", "O -2.03 2.79 -1.34", "O -2.20 0.69 -4.09", "O -1.54 -1.57 -2.43", "In 1.81 0.83 -1.76", "O 1.83 2.93 -1.20", "In -0.11 3.60 -1.79", "In -3.68 -2.09 -2.28", "O 1.69 -1.10 -2.73", "In -0.31 1.83 -4.74", "In -1.64 -1.28 -4.77", "In 0.20 -2.70 -2.29"]}, "run_times": ["the ground state of a slab in VASP, in PBEsol and then r²SCAN and then HSE06, with its answer to a field (144 atoms): 6,815 s on 16 vCPUs (AMD EPYC).", "a core hole of a slab in VASP, in PBEsol and then r²SCAN and then HSE06, 4 runs (144 atoms): 2,146 to 3,550 s each on 16 vCPUs (AMD EPYC)."]}